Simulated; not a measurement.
{"series": "A molecule breaks one of a surface atom's bonds (the etchant: HF; the proton's relay: none; the atom's end groups: F₃; the atom's bonds to the solid: 1; the earlier steps: 2 × F₂; the kind of bond: one to the solid)", "what_changes": "the surface and its site", "about": "These values are gathered from the members' own records, and the series may have further members that aren't given here. A pair of members is compared in the methods that have both. The methods disagree on it if two put it in opposite orders, each by more than any stated margin, and it's otherwise too close to tell if one is within that margin. Signs are counted likewise. A percentage is null where the mean size is within the margin. Agreement between methods doesn't show that they're right.", "quantities": [{"quantity": "the barrier from the lowest earlier minimum on the surface to the saddle, in eV", "methods_and_checks": [{"for": ["Si(100)-(2×1), with one F on each dimer atom; site 1; (*Si)SiF₃; bond to *Si (a back bond)", "Si(111), with one F on each top Si atom; site 1; (*Si)SiF₃; bond to *Si (a back bond)", "Si₀.₅Ge₀.₅(100)-(2×1), with one F on each dimer atom; site 3; (*Si)GeF₃; bond to *Si (a back bond)", "Si₀.₅Ge₀.₅(100)-(2×1), with one F on each dimer atom; site 4; (*Ge)SiF₃; bond to *Ge (a back bond)"], "about": "Plane-wave PAW DFT on slabs in the DFT code, with no zero-point terms. A learned potential proposed the structures, r²SCAN+rVV10 converged them, and any other method is a single point on those. Where 17 saddles from the same search were set against experiments, mostly for small molecules on silicon and metals, r²SCAN+rVV10's energy from the gas was off by 0.38 eV on average (70% of their mean size), and too low in 16. Against seven measured activation energies of eliminations from silanes, halodisilanes and germanes in the gas, r²SCAN+rVV10 with zero-point terms was off by 0.18 eV on average (8%), and missed our mark on the changes between like reactions (0.28 eV off, or about 100% of their mean size). On those molecules ωB97M-V (7%) and CCSD(T) (5%) met our marks. The highest step of one atom's removal didn't predict the measured activation energies of eight whole etches of Si and SiO₂, and missed our mark. Three of those, all by halogens or their atoms, had a stage for which no path to a stable product was found, and the other five were off by 0.8 eV on average (about 80%). RPBE has no dispersion term, so can put a state that dispersion binds, as it does a large adsorbed molecule, far too high. The methods' agreement is therefore also counted without it. A value “on a cluster” is a hybrid's on the slab, corrected to the named method on a cluster that is cut from it, and so isn't independent of that hybrid's."}, {"for": ["Si₀.₅Ge₀.₅(100)-(2×1), with one F on each dimer atom; site 1; (*Ge)GeF₃; bond to *Ge (a back bond)", "Si₀.₅Ge₀.₅(100)-(2×1), with one F on each dimer atom; site 2; (*Si)SiF₃; bond to *Si (a back bond)"], "about": "Plane-wave PAW DFT on slabs in the DFT code, with no zero-point terms. A learned potential proposed the structures, r²SCAN+rVV10 converged them, and any other method is a single point on those. Where 17 saddles from the same search were set against experiments, mostly for small molecules on silicon and metals, r²SCAN+rVV10's energy from the gas was off by 0.38 eV on average (70% of their mean size), and too low in 16. Against seven measured activation energies of eliminations from silanes, halodisilanes and germanes in the gas, r²SCAN+rVV10 with zero-point terms was off by 0.18 eV on average (8%), and missed our mark on the changes between like reactions (0.28 eV off, or about 100% of their mean size). On those molecules ωB97M-V (7%) and CCSD(T) (5%) met our marks. The highest step of one atom's removal didn't predict the measured activation energies of eight whole etches of Si and SiO₂, and missed our mark. Three of those, all by halogens or their atoms, had a stage for which no path to a stable product was found, and the other five were off by 0.8 eV on average (about 80%). RPBE has no dispersion term, so can put a state that dispersion binds, as it does a large adsorbed molecule, far too high. The methods' agreement is therefore also counted without it."}], "members": [{"member": "Si(100)-(2×1), with one F on each dimer atom; site 1; (*Si)SiF₃; bond to *Si (a back bond)", "note": "Earlier steps left its group in a pit, and the value includes the relief of any strain there.", "r²SCAN+rVV10": 1.52, "CCSD(T) on a cluster": 1.81, "HSE06-D3(BJ)": 1.62, "rev-vdW-DF2": 1.5, "RPBE": 1.61, "ωB97M-V": 1.68}, {"member": "Si(111), with one F on each top Si atom; site 1; (*Si)SiF₃; bond to *Si (a back bond)", "note": "Its own record lists a doubt. In the surface before the step F74 lies 2.4 Å under Si46, where it may not get directly from the gas. Earlier steps left its group in a pit, and the value includes the relief of any strain there. DFT also followed a path whose top lies 0.78 eV lower. It was passed over for a side reaction or for its product, so there may be an easier way.", "r²SCAN+rVV10": 1.57, "CCSD(T) on a cluster": 1.88, "HSE06-D3(BJ)": 1.67, "rev-vdW-DF2": 1.51, "RPBE": 1.46, "ωB97M-V": 1.79}, {"member": "Si₀.₅Ge₀.₅(100)-(2×1), with one F on each dimer atom; site 1; (*Ge)GeF₃; bond to *Ge (a back bond)", "note": "Its own record lists a doubt. Earlier steps left its group in a pit, and the value includes the relief of any strain there.", "r²SCAN+rVV10": 1.94, "HSE06-D3(BJ)": 2.09, "rev-vdW-DF2": 1.97, "RPBE": 2.02, "ωB97M-V": 2.22}, {"member": "Si₀.₅Ge₀.₅(100)-(2×1), with one F on each dimer atom; site 2; (*Si)SiF₃; bond to *Si (a back bond)", "note": "No path was found. Earlier steps left its group in a pit, and the value includes the relief of any strain there."}, {"member": "Si₀.₅Ge₀.₅(100)-(2×1), with one F on each dimer atom; site 3; (*Si)GeF₃; bond to *Si (a back bond)", "note": "Its own record lists a doubt. Earlier steps left its group in a pit, and the value includes the relief of any strain there.", "r²SCAN+rVV10": 2.04, "CCSD(T) on a cluster": 2.43, "HSE06-D3(BJ)": 2.19, "rev-vdW-DF2": 1.96, "RPBE": 1.93, "ωB97M-V": 2.35}, {"member": "Si₀.₅Ge₀.₅(100)-(2×1), with one F on each dimer atom; site 4; (*Ge)SiF₃; bond to *Ge (a back bond)", "note": "Only a later part of the step has a saddle. Earlier steps left its group in a pit, and the value includes the relief of any strain there."}], "agreement": {"margin": 0.03, "all methods but CCSD(T) on a cluster and RPBE": {"on_each_member's_sign": {"agree": 4, "disagree": 0}, "on_each_pair's_order": {"agree": 4, "disagree": 0, "too_close_to_tell": 2}}, "all methods": {"on_each_member's_sign": {"agree": 4, "disagree": 0}, "on_each_pair's_order": {"agree": 4, "disagree": 2}}, "HSE06-D3(BJ) against r²SCAN+rVV10": {"on_each_member's_sign": {"agree": 4, "disagree": 0}, "on_each_pair's_order": {"agree": 6, "disagree": 0}, "mean_difference": 0.125, "mean_absolute_difference_as_percent_of_the_mean_size": 7.1, "mean_absolute_difference_in_changes_between_members_as_percent_of_their_mean_size": 10.4}, "rev-vdW-DF2 against r²SCAN+rVV10": {"on_each_member's_sign": {"agree": 4, "disagree": 0}, "on_each_pair's_order": {"agree": 4, "disagree": 0, "too_close_to_tell": 2}, "mean_difference": -0.0325, "mean_absolute_difference_as_percent_of_the_mean_size": 2.7, "mean_absolute_difference_in_changes_between_members_as_percent_of_their_mean_size": 19.2}, "ωB97M-V against r²SCAN+rVV10": {"on_each_member's_sign": {"agree": 4, "disagree": 0}, "on_each_pair's_order": {"agree": 6, "disagree": 0}, "mean_difference": 0.243, "mean_absolute_difference_as_percent_of_the_mean_size": 13.7, "mean_absolute_difference_in_changes_between_members_as_percent_of_their_mean_size": 26.4}, "RPBE against r²SCAN+rVV10": {"on_each_member's_sign": {"agree": 4, "disagree": 0}, "on_each_pair's_order": {"agree": 4, "disagree": 2}, "mean_difference": -0.0125, "mean_absolute_difference_as_percent_of_the_mean_size": 5.5, "mean_absolute_difference_in_changes_between_members_as_percent_of_their_mean_size": 40.9}, "CCSD(T) on a cluster against r²SCAN+rVV10": {"on_each_member's_sign": {"agree": 3, "disagree": 0}, "on_each_pair's_order": {"agree": 3, "disagree": 0}, "mean_difference": 0.33, "mean_absolute_difference_as_percent_of_the_mean_size": 19.3, "mean_absolute_difference_in_changes_between_members_as_percent_of_their_mean_size": 19.2}}}, {"quantity": "the largest rise on the whole way from the reactants to the products, any desorption included, in eV", "methods_and_checks": [{"for": ["Si(100)-(2×1), with one F on each dimer atom; site 1; (*Si)SiF₃; bond to *Si (a back bond)", "Si(111), with one F on each top Si atom; site 1; (*Si)SiF₃; bond to *Si (a back bond)", "Si₀.₅Ge₀.₅(100)-(2×1), with one F on each dimer atom; site 3; (*Si)GeF₃; bond to *Si (a back bond)", "Si₀.₅Ge₀.₅(100)-(2×1), with one F on each dimer atom; site 4; (*Ge)SiF₃; bond to *Ge (a back bond)"], "about": "Plane-wave PAW DFT on slabs in the DFT code, with no zero-point terms. A learned potential proposed the structures, r²SCAN+rVV10 converged them, and any other method is a single point on those. Where 17 saddles from the same search were set against experiments, mostly for small molecules on silicon and metals, r²SCAN+rVV10's energy from the gas was off by 0.38 eV on average (70% of their mean size), and too low in 16. Against seven measured activation energies of eliminations from silanes, halodisilanes and germanes in the gas, r²SCAN+rVV10 with zero-point terms was off by 0.18 eV on average (8%), and missed our mark on the changes between like reactions (0.28 eV off, or about 100% of their mean size). On those molecules ωB97M-V (7%) and CCSD(T) (5%) met our marks. The highest step of one atom's removal didn't predict the measured activation energies of eight whole etches of Si and SiO₂, and missed our mark. Three of those, all by halogens or their atoms, had a stage for which no path to a stable product was found, and the other five were off by 0.8 eV on average (about 80%). RPBE has no dispersion term, so can put a state that dispersion binds, as it does a large adsorbed molecule, far too high. The methods' agreement is therefore also counted without it. A value “on a cluster” is a hybrid's on the slab, corrected to the named method on a cluster that is cut from it, and so isn't independent of that hybrid's."}, {"for": ["Si₀.₅Ge₀.₅(100)-(2×1), with one F on each dimer atom; site 1; (*Ge)GeF₃; bond to *Ge (a back bond)", "Si₀.₅Ge₀.₅(100)-(2×1), with one F on each dimer atom; site 2; (*Si)SiF₃; bond to *Si (a back bond)"], "about": "Plane-wave PAW DFT on slabs in the DFT code, with no zero-point terms. A learned potential proposed the structures, r²SCAN+rVV10 converged them, and any other method is a single point on those. Where 17 saddles from the same search were set against experiments, mostly for small molecules on silicon and metals, r²SCAN+rVV10's energy from the gas was off by 0.38 eV on average (70% of their mean size), and too low in 16. Against seven measured activation energies of eliminations from silanes, halodisilanes and germanes in the gas, r²SCAN+rVV10 with zero-point terms was off by 0.18 eV on average (8%), and missed our mark on the changes between like reactions (0.28 eV off, or about 100% of their mean size). On those molecules ωB97M-V (7%) and CCSD(T) (5%) met our marks. The highest step of one atom's removal didn't predict the measured activation energies of eight whole etches of Si and SiO₂, and missed our mark. Three of those, all by halogens or their atoms, had a stage for which no path to a stable product was found, and the other five were off by 0.8 eV on average (about 80%). RPBE has no dispersion term, so can put a state that dispersion binds, as it does a large adsorbed molecule, far too high. The methods' agreement is therefore also counted without it."}], "members": [{"member": "Si(100)-(2×1), with one F on each dimer atom; site 1; (*Si)SiF₃; bond to *Si (a back bond)", "note": "Earlier steps left its group in a pit, and the value includes the relief of any strain there.", "r²SCAN+rVV10": 1.52, "CCSD(T) on a cluster": 1.81, "HSE06-D3(BJ)": 1.62, "rev-vdW-DF2": 1.5, "RPBE": 1.75, "ωB97M-V": 1.68}, {"member": "Si(111), with one F on each top Si atom; site 1; (*Si)SiF₃; bond to *Si (a back bond)", "note": "Its own record lists a doubt. In the surface before the step F74 lies 2.4 Å under Si46, where it may not get directly from the gas. Earlier steps left its group in a pit, and the value includes the relief of any strain there.", "r²SCAN+rVV10": 1.57, "CCSD(T) on a cluster": 1.88, "HSE06-D3(BJ)": 1.67, "rev-vdW-DF2": 1.51, "RPBE": 1.72, "ωB97M-V": 1.79}, {"member": "Si₀.₅Ge₀.₅(100)-(2×1), with one F on each dimer atom; site 1; (*Ge)GeF₃; bond to *Ge (a back bond)", "note": "Its own record lists a doubt. Earlier steps left its group in a pit, and the value includes the relief of any strain there.", "r²SCAN+rVV10": 1.94, "HSE06-D3(BJ)": 2.09, "rev-vdW-DF2": 1.97, "RPBE": 2.02, "ωB97M-V": 2.22}, {"member": "Si₀.₅Ge₀.₅(100)-(2×1), with one F on each dimer atom; site 2; (*Si)SiF₃; bond to *Si (a back bond)", "note": "No path was found. Earlier steps left its group in a pit, and the value includes the relief of any strain there."}, {"member": "Si₀.₅Ge₀.₅(100)-(2×1), with one F on each dimer atom; site 3; (*Si)GeF₃; bond to *Si (a back bond)", "note": "Its own record lists a doubt. Earlier steps left its group in a pit, and the value includes the relief of any strain there.", "r²SCAN+rVV10": 2.04, "CCSD(T) on a cluster": 2.43, "HSE06-D3(BJ)": 2.19, "rev-vdW-DF2": 1.96, "RPBE": 2.03, "ωB97M-V": 2.35}, {"member": "Si₀.₅Ge₀.₅(100)-(2×1), with one F on each dimer atom; site 4; (*Ge)SiF₃; bond to *Ge (a back bond)", "note": "Only a later part of the step has a saddle. Earlier steps left its group in a pit, and the value includes the relief of any strain there."}], "agreement": {"margin": 0.03, "all methods but CCSD(T) on a cluster and RPBE": {"on_each_member's_sign": {"agree": 4, "disagree": 0}, "on_each_pair's_order": {"agree": 4, "disagree": 0, "too_close_to_tell": 2}}, "all methods": {"on_each_member's_sign": {"agree": 4, "disagree": 0}, "on_each_pair's_order": {"agree": 4, "disagree": 0, "too_close_to_tell": 2}}, "HSE06-D3(BJ) against r²SCAN+rVV10": {"on_each_member's_sign": {"agree": 4, "disagree": 0}, "on_each_pair's_order": {"agree": 6, "disagree": 0}, "mean_difference": 0.125, "mean_absolute_difference_as_percent_of_the_mean_size": 7.1, "mean_absolute_difference_in_changes_between_members_as_percent_of_their_mean_size": 10.4}, "rev-vdW-DF2 against r²SCAN+rVV10": {"on_each_member's_sign": {"agree": 4, "disagree": 0}, "on_each_pair's_order": {"agree": 4, "disagree": 0, "too_close_to_tell": 2}, "mean_difference": -0.0325, "mean_absolute_difference_as_percent_of_the_mean_size": 2.7, "mean_absolute_difference_in_changes_between_members_as_percent_of_their_mean_size": 19.2}, "ωB97M-V against r²SCAN+rVV10": {"on_each_member's_sign": {"agree": 4, "disagree": 0}, "on_each_pair's_order": {"agree": 6, "disagree": 0}, "mean_difference": 0.243, "mean_absolute_difference_as_percent_of_the_mean_size": 13.7, "mean_absolute_difference_in_changes_between_members_as_percent_of_their_mean_size": 26.4}, "RPBE against r²SCAN+rVV10": {"on_each_member's_sign": {"agree": 4, "disagree": 0}, "on_each_pair's_order": {"agree": 4, "disagree": 0, "too_close_to_tell": 2}, "mean_difference": 0.112, "mean_absolute_difference_as_percent_of_the_mean_size": 6.6, "mean_absolute_difference_in_changes_between_members_as_percent_of_their_mean_size": 40.9}, "CCSD(T) on a cluster against r²SCAN+rVV10": {"on_each_member's_sign": {"agree": 3, "disagree": 0}, "on_each_pair's_order": {"agree": 3, "disagree": 0}, "mean_difference": 0.33, "mean_absolute_difference_as_percent_of_the_mean_size": 19.3, "mean_absolute_difference_in_changes_between_members_as_percent_of_their_mean_size": 19.2}}}, {"quantity": "the saddle's energy from the gas, in eV", "methods_and_checks": [{"for": ["Si(100)-(2×1), with one F on each dimer atom; site 1; (*Si)SiF₃; bond to *Si (a back bond)", "Si(111), with one F on each top Si atom; site 1; (*Si)SiF₃; bond to *Si (a back bond)", "Si₀.₅Ge₀.₅(100)-(2×1), with one F on each dimer atom; site 3; (*Si)GeF₃; bond to *Si (a back bond)", "Si₀.₅Ge₀.₅(100)-(2×1), with one F on each dimer atom; site 4; (*Ge)SiF₃; bond to *Ge (a back bond)"], "about": "Plane-wave PAW DFT on slabs in the DFT code, with no zero-point terms. A learned potential proposed the structures, r²SCAN+rVV10 converged them, and any other method is a single point on those. Where 17 saddles from the same search were set against experiments, mostly for small molecules on silicon and metals, r²SCAN+rVV10's energy from the gas was off by 0.38 eV on average (70% of their mean size), and too low in 16. Against seven measured activation energies of eliminations from silanes, halodisilanes and germanes in the gas, r²SCAN+rVV10 with zero-point terms was off by 0.18 eV on average (8%), and missed our mark on the changes between like reactions (0.28 eV off, or about 100% of their mean size). On those molecules ωB97M-V (7%) and CCSD(T) (5%) met our marks. The highest step of one atom's removal didn't predict the measured activation energies of eight whole etches of Si and SiO₂, and missed our mark. Three of those, all by halogens or their atoms, had a stage for which no path to a stable product was found, and the other five were off by 0.8 eV on average (about 80%). RPBE has no dispersion term, so can put a state that dispersion binds, as it does a large adsorbed molecule, far too high. The methods' agreement is therefore also counted without it. A value “on a cluster” is a hybrid's on the slab, corrected to the named method on a cluster that is cut from it, and so isn't independent of that hybrid's."}, {"for": ["Si₀.₅Ge₀.₅(100)-(2×1), with one F on each dimer atom; site 1; (*Ge)GeF₃; bond to *Ge (a back bond)", "Si₀.₅Ge₀.₅(100)-(2×1), with one F on each dimer atom; site 2; (*Si)SiF₃; bond to *Si (a back bond)"], "about": "Plane-wave PAW DFT on slabs in the DFT code, with no zero-point terms. A learned potential proposed the structures, r²SCAN+rVV10 converged them, and any other method is a single point on those. Where 17 saddles from the same search were set against experiments, mostly for small molecules on silicon and metals, r²SCAN+rVV10's energy from the gas was off by 0.38 eV on average (70% of their mean size), and too low in 16. Against seven measured activation energies of eliminations from silanes, halodisilanes and germanes in the gas, r²SCAN+rVV10 with zero-point terms was off by 0.18 eV on average (8%), and missed our mark on the changes between like reactions (0.28 eV off, or about 100% of their mean size). On those molecules ωB97M-V (7%) and CCSD(T) (5%) met our marks. The highest step of one atom's removal didn't predict the measured activation energies of eight whole etches of Si and SiO₂, and missed our mark. Three of those, all by halogens or their atoms, had a stage for which no path to a stable product was found, and the other five were off by 0.8 eV on average (about 80%). RPBE has no dispersion term, so can put a state that dispersion binds, as it does a large adsorbed molecule, far too high. The methods' agreement is therefore also counted without it."}], "members": [{"member": "Si(100)-(2×1), with one F on each dimer atom; site 1; (*Si)SiF₃; bond to *Si (a back bond)", "note": "Earlier steps left its group in a pit, and the value includes the relief of any strain there.", "r²SCAN+rVV10": 1.21, "CCSD(T) on a cluster": 1.57, "HSE06-D3(BJ)": 1.43, "rev-vdW-DF2": 1.3, "RPBE": 1.75, "ωB97M-V": 1.41}, {"member": "Si(111), with one F on each top Si atom; site 1; (*Si)SiF₃; bond to *Si (a back bond)", "note": "Its own record lists a doubt. In the surface before the step F74 lies 2.4 Å under Si46, where it may not get directly from the gas. Earlier steps left its group in a pit, and the value includes the relief of any strain there.", "r²SCAN+rVV10": 1.26, "CCSD(T) on a cluster": 1.65, "HSE06-D3(BJ)": 1.52, "rev-vdW-DF2": 1.34, "RPBE": 1.72, "ωB97M-V": 1.52}, {"member": "Si₀.₅Ge₀.₅(100)-(2×1), with one F on each dimer atom; site 1; (*Ge)GeF₃; bond to *Ge (a back bond)", "note": "Its own record lists a doubt. Earlier steps left its group in a pit, and the value includes the relief of any strain there.", "r²SCAN+rVV10": 1.44, "HSE06-D3(BJ)": 1.73, "rev-vdW-DF2": 1.58, "RPBE": 2.0, "ωB97M-V": 1.78}, {"member": "Si₀.₅Ge₀.₅(100)-(2×1), with one F on each dimer atom; site 2; (*Si)SiF₃; bond to *Si (a back bond)", "note": "No path was found. Earlier steps left its group in a pit, and the value includes the relief of any strain there."}, {"member": "Si₀.₅Ge₀.₅(100)-(2×1), with one F on each dimer atom; site 3; (*Si)GeF₃; bond to *Si (a back bond)", "note": "Its own record lists a doubt. Earlier steps left its group in a pit, and the value includes the relief of any strain there.", "r²SCAN+rVV10": 1.65, "CCSD(T) on a cluster": 2.13, "HSE06-D3(BJ)": 1.95, "rev-vdW-DF2": 1.7, "RPBE": 2.03, "ωB97M-V": 2.01}, {"member": "Si₀.₅Ge₀.₅(100)-(2×1), with one F on each dimer atom; site 4; (*Ge)SiF₃; bond to *Ge (a back bond)", "note": "Only a later part of the step has a saddle. Earlier steps left its group in a pit, and the value includes the relief of any strain there."}], "agreement": {"margin": 0.03, "all methods but CCSD(T) on a cluster and RPBE": {"on_each_member's_sign": {"agree": 4, "disagree": 0}, "on_each_pair's_order": {"agree": 6, "disagree": 0}}, "all methods": {"on_each_member's_sign": {"agree": 4, "disagree": 0}, "on_each_pair's_order": {"agree": 4, "disagree": 0, "too_close_to_tell": 2}}, "HSE06-D3(BJ) against r²SCAN+rVV10": {"on_each_member's_sign": {"agree": 4, "disagree": 0}, "on_each_pair's_order": {"agree": 6, "disagree": 0}, "mean_difference": 0.268, "mean_absolute_difference_as_percent_of_the_mean_size": 19.2, "mean_absolute_difference_in_changes_between_members_as_percent_of_their_mean_size": 18.0}, "rev-vdW-DF2 against r²SCAN+rVV10": {"on_each_member's_sign": {"agree": 4, "disagree": 0}, "on_each_pair's_order": {"agree": 6, "disagree": 0}, "mean_difference": 0.09, "mean_absolute_difference_as_percent_of_the_mean_size": 6.5, "mean_absolute_difference_in_changes_between_members_as_percent_of_their_mean_size": 18.7}, "ωB97M-V against r²SCAN+rVV10": {"on_each_member's_sign": {"agree": 4, "disagree": 0}, "on_each_pair's_order": {"agree": 6, "disagree": 0}, "mean_difference": 0.29, "mean_absolute_difference_as_percent_of_the_mean_size": 20.9, "mean_absolute_difference_in_changes_between_members_as_percent_of_their_mean_size": 37.3}, "RPBE against r²SCAN+rVV10": {"on_each_member's_sign": {"agree": 4, "disagree": 0}, "on_each_pair's_order": {"agree": 4, "disagree": 0, "too_close_to_tell": 2}, "mean_difference": 0.485, "mean_absolute_difference_as_percent_of_the_mean_size": 34.9, "mean_absolute_difference_in_changes_between_members_as_percent_of_their_mean_size": 41.3}, "CCSD(T) on a cluster against r²SCAN+rVV10": {"on_each_member's_sign": {"agree": 3, "disagree": 0}, "on_each_pair's_order": {"agree": 3, "disagree": 0}, "mean_difference": 0.41, "mean_absolute_difference_as_percent_of_the_mean_size": 29.9, "mean_absolute_difference_in_changes_between_members_as_percent_of_their_mean_size": 27.3}}}, {"quantity": "the adsorption energy, in eV", "methods_and_checks": [{"for": ["Si(100)-(2×1), with one F on each dimer atom; site 1; (*Si)SiF₃; bond to *Si (a back bond)", "Si(111), with one F on each top Si atom; site 1; (*Si)SiF₃; bond to *Si (a back bond)", "Si₀.₅Ge₀.₅(100)-(2×1), with one F on each dimer atom; site 3; (*Si)GeF₃; bond to *Si (a back bond)", "Si₀.₅Ge₀.₅(100)-(2×1), with one F on each dimer atom; site 4; (*Ge)SiF₃; bond to *Ge (a back bond)"], "about": "Plane-wave PAW DFT on slabs in the DFT code, with no zero-point terms. A learned potential proposed the structures, r²SCAN+rVV10 converged them, and any other method is a single point on those. Where 17 saddles from the same search were set against experiments, mostly for small molecules on silicon and metals, r²SCAN+rVV10's energy from the gas was off by 0.38 eV on average (70% of their mean size), and too low in 16. Against seven measured activation energies of eliminations from silanes, halodisilanes and germanes in the gas, r²SCAN+rVV10 with zero-point terms was off by 0.18 eV on average (8%), and missed our mark on the changes between like reactions (0.28 eV off, or about 100% of their mean size). On those molecules ωB97M-V (7%) and CCSD(T) (5%) met our marks. The highest step of one atom's removal didn't predict the measured activation energies of eight whole etches of Si and SiO₂, and missed our mark. Three of those, all by halogens or their atoms, had a stage for which no path to a stable product was found, and the other five were off by 0.8 eV on average (about 80%). RPBE has no dispersion term, so can put a state that dispersion binds, as it does a large adsorbed molecule, far too high. The methods' agreement is therefore also counted without it. A value “on a cluster” is a hybrid's on the slab, corrected to the named method on a cluster that is cut from it, and so isn't independent of that hybrid's."}, {"for": ["Si₀.₅Ge₀.₅(100)-(2×1), with one F on each dimer atom; site 1; (*Ge)GeF₃; bond to *Ge (a back bond)", "Si₀.₅Ge₀.₅(100)-(2×1), with one F on each dimer atom; site 2; (*Si)SiF₃; bond to *Si (a back bond)"], "about": "Plane-wave PAW DFT on slabs in the DFT code, with no zero-point terms. A learned potential proposed the structures, r²SCAN+rVV10 converged them, and any other method is a single point on those. Where 17 saddles from the same search were set against experiments, mostly for small molecules on silicon and metals, r²SCAN+rVV10's energy from the gas was off by 0.38 eV on average (70% of their mean size), and too low in 16. Against seven measured activation energies of eliminations from silanes, halodisilanes and germanes in the gas, r²SCAN+rVV10 with zero-point terms was off by 0.18 eV on average (8%), and missed our mark on the changes between like reactions (0.28 eV off, or about 100% of their mean size). On those molecules ωB97M-V (7%) and CCSD(T) (5%) met our marks. The highest step of one atom's removal didn't predict the measured activation energies of eight whole etches of Si and SiO₂, and missed our mark. Three of those, all by halogens or their atoms, had a stage for which no path to a stable product was found, and the other five were off by 0.8 eV on average (about 80%). RPBE has no dispersion term, so can put a state that dispersion binds, as it does a large adsorbed molecule, far too high. The methods' agreement is therefore also counted without it."}], "members": [{"member": "Si(100)-(2×1), with one F on each dimer atom; site 1; (*Si)SiF₃; bond to *Si (a back bond)", "note": "Earlier steps left its group in a pit, and the value includes the relief of any strain there.", "r²SCAN+rVV10": -0.31, "CCSD(T) on a cluster": -0.25, "HSE06-D3(BJ)": -0.19, "rev-vdW-DF2": -0.2, "RPBE": 0.14, "ωB97M-V": -0.27}, {"member": "Si(111), with one F on each top Si atom; site 1; (*Si)SiF₃; bond to *Si (a back bond)", "note": "Its own record lists a doubt. In the surface before the step F74 lies 2.4 Å under Si46, where it may not get directly from the gas. Earlier steps left its group in a pit, and the value includes the relief of any strain there.", "r²SCAN+rVV10": -0.3, "CCSD(T) on a cluster": -0.23, "HSE06-D3(BJ)": -0.15, "rev-vdW-DF2": -0.17, "RPBE": 0.26, "ωB97M-V": -0.27}, {"member": "Si₀.₅Ge₀.₅(100)-(2×1), with one F on each dimer atom; site 1; (*Ge)GeF₃; bond to *Ge (a back bond)", "note": "Its own record lists a doubt. Earlier steps left its group in a pit, and the value includes the relief of any strain there.", "r²SCAN+rVV10": -0.5, "HSE06-D3(BJ)": -0.36, "rev-vdW-DF2": -0.39, "RPBE": -0.02, "ωB97M-V": -0.45}, {"member": "Si₀.₅Ge₀.₅(100)-(2×1), with one F on each dimer atom; site 2; (*Si)SiF₃; bond to *Si (a back bond)", "note": "Its own record lists a doubt. Earlier steps left its group in a pit, and the value includes the relief of any strain there.", "r²SCAN+rVV10": -0.54, "HSE06-D3(BJ)": -0.41, "rev-vdW-DF2": -0.43, "RPBE": 0.02, "ωB97M-V": -0.53}, {"member": "Si₀.₅Ge₀.₅(100)-(2×1), with one F on each dimer atom; site 3; (*Si)GeF₃; bond to *Si (a back bond)", "note": "Its own record lists a doubt. Earlier steps left its group in a pit, and the value includes the relief of any strain there.", "r²SCAN+rVV10": -0.39, "CCSD(T) on a cluster": -0.3, "HSE06-D3(BJ)": -0.25, "rev-vdW-DF2": -0.27, "RPBE": 0.11, "ωB97M-V": -0.34}, {"member": "Si₀.₅Ge₀.₅(100)-(2×1), with one F on each dimer atom; site 4; (*Ge)SiF₃; bond to *Ge (a back bond)", "note": "Its own record lists a doubt. Its path starts with one bond already parted, for which no saddle was located. Earlier steps left its group in a pit, and the value includes the relief of any strain there.", "r²SCAN+rVV10": -0.52, "HSE06-D3(BJ)": -0.37, "rev-vdW-DF2": -0.4, "RPBE": 0.01, "ωB97M-V on a cluster": -0.43}], "agreement": {"margin": 0.03, "all methods but CCSD(T) on a cluster and RPBE and ωB97M-V on a cluster": {"on_each_member's_sign": {"agree": 6, "disagree": 0}, "on_each_pair's_order": {"agree": 12, "disagree": 0, "too_close_to_tell": 3}}, "all methods": {"on_each_member's_sign": {"agree": 0, "disagree": 3, "too_close_to_tell": 3}, "on_each_pair's_order": {"agree": 10, "disagree": 1, "too_close_to_tell": 4}}, "HSE06-D3(BJ) against r²SCAN+rVV10": {"on_each_member's_sign": {"agree": 6, "disagree": 0}, "on_each_pair's_order": {"agree": 12, "disagree": 0, "too_close_to_tell": 3}, "mean_difference": 0.138, "mean_absolute_difference_as_percent_of_the_mean_size": 32.4, "mean_absolute_difference_in_changes_between_members_as_percent_of_their_mean_size": 10.8}, "rev-vdW-DF2 against r²SCAN+rVV10": {"on_each_member's_sign": {"agree": 6, "disagree": 0}, "on_each_pair's_order": {"agree": 12, "disagree": 0, "too_close_to_tell": 3}, "mean_difference": 0.117, "mean_absolute_difference_as_percent_of_the_mean_size": 27.3, "mean_absolute_difference_in_changes_between_members_as_percent_of_their_mean_size": 7.2}, "ωB97M-V against r²SCAN+rVV10": {"on_each_member's_sign": {"agree": 5, "disagree": 0}, "on_each_pair's_order": {"agree": 9, "disagree": 0, "too_close_to_tell": 1}, "mean_difference": 0.036, "mean_absolute_difference_as_percent_of_the_mean_size": 8.8, "mean_absolute_difference_in_changes_between_members_as_percent_of_their_mean_size": 14.9}, "RPBE against r²SCAN+rVV10": {"on_each_member's_sign": {"agree": 0, "disagree": 3, "too_close_to_tell": 3}, "on_each_pair's_order": {"agree": 10, "disagree": 1, "too_close_to_tell": 4}, "mean_difference": 0.513, "mean_absolute_difference_as_percent_of_the_mean_size": 120.3, "mean_absolute_difference_in_changes_between_members_as_percent_of_their_mean_size": 42.3}, "CCSD(T) on a cluster against r²SCAN+rVV10": {"on_each_member's_sign": {"agree": 3, "disagree": 0}, "on_each_pair's_order": {"agree": 2, "disagree": 0, "too_close_to_tell": 1}, "mean_difference": 0.0733, "mean_absolute_difference_as_percent_of_the_mean_size": 22.0, "mean_absolute_difference_in_changes_between_members_as_percent_of_their_mean_size": 33.3}}}, {"quantity": "the reaction energy, in eV", "methods_and_checks": [{"for": ["Si(100)-(2×1), with one F on each dimer atom; site 1; (*Si)SiF₃; bond to *Si (a back bond)", "Si(111), with one F on each top Si atom; site 1; (*Si)SiF₃; bond to *Si (a back bond)", "Si₀.₅Ge₀.₅(100)-(2×1), with one F on each dimer atom; site 3; (*Si)GeF₃; bond to *Si (a back bond)", "Si₀.₅Ge₀.₅(100)-(2×1), with one F on each dimer atom; site 4; (*Ge)SiF₃; bond to *Ge (a back bond)"], "about": "Plane-wave PAW DFT on slabs in the DFT code, with no zero-point terms. A learned potential proposed the structures, r²SCAN+rVV10 converged them, and any other method is a single point on those. Where 17 saddles from the same search were set against experiments, mostly for small molecules on silicon and metals, r²SCAN+rVV10's energy from the gas was off by 0.38 eV on average (70% of their mean size), and too low in 16. Against seven measured activation energies of eliminations from silanes, halodisilanes and germanes in the gas, r²SCAN+rVV10 with zero-point terms was off by 0.18 eV on average (8%), and missed our mark on the changes between like reactions (0.28 eV off, or about 100% of their mean size). On those molecules ωB97M-V (7%) and CCSD(T) (5%) met our marks. The highest step of one atom's removal didn't predict the measured activation energies of eight whole etches of Si and SiO₂, and missed our mark. Three of those, all by halogens or their atoms, had a stage for which no path to a stable product was found, and the other five were off by 0.8 eV on average (about 80%). RPBE has no dispersion term, so can put a state that dispersion binds, as it does a large adsorbed molecule, far too high. The methods' agreement is therefore also counted without it. A value “on a cluster” is a hybrid's on the slab, corrected to the named method on a cluster that is cut from it, and so isn't independent of that hybrid's."}, {"for": ["Si₀.₅Ge₀.₅(100)-(2×1), with one F on each dimer atom; site 1; (*Ge)GeF₃; bond to *Ge (a back bond)", "Si₀.₅Ge₀.₅(100)-(2×1), with one F on each dimer atom; site 2; (*Si)SiF₃; bond to *Si (a back bond)"], "about": "Plane-wave PAW DFT on slabs in the DFT code, with no zero-point terms. A learned potential proposed the structures, r²SCAN+rVV10 converged them, and any other method is a single point on those. Where 17 saddles from the same search were set against experiments, mostly for small molecules on silicon and metals, r²SCAN+rVV10's energy from the gas was off by 0.38 eV on average (70% of their mean size), and too low in 16. Against seven measured activation energies of eliminations from silanes, halodisilanes and germanes in the gas, r²SCAN+rVV10 with zero-point terms was off by 0.18 eV on average (8%), and missed our mark on the changes between like reactions (0.28 eV off, or about 100% of their mean size). On those molecules ωB97M-V (7%) and CCSD(T) (5%) met our marks. The highest step of one atom's removal didn't predict the measured activation energies of eight whole etches of Si and SiO₂, and missed our mark. Three of those, all by halogens or their atoms, had a stage for which no path to a stable product was found, and the other five were off by 0.8 eV on average (about 80%). RPBE has no dispersion term, so can put a state that dispersion binds, as it does a large adsorbed molecule, far too high. The methods' agreement is therefore also counted without it."}], "members": [{"member": "Si(100)-(2×1), with one F on each dimer atom; site 1; (*Si)SiF₃; bond to *Si (a back bond)", "note": "Earlier steps left its group in a pit, and the value includes the relief of any strain there.", "r²SCAN+rVV10": -1.5, "CCSD(T) on a cluster": -1.6, "HSE06-D3(BJ)": -1.43, "rev-vdW-DF2": -1.47, "RPBE": -2.12, "ωB97M-V": -1.48}, {"member": "Si(111), with one F on each top Si atom; site 1; (*Si)SiF₃; bond to *Si (a back bond)", "note": "Its own record lists a doubt. In the surface before the step F74 lies 2.4 Å under Si46, where it may not get directly from the gas. Earlier steps left its group in a pit, and the value includes the relief of any strain there.", "r²SCAN+rVV10": -1.91, "CCSD(T) on a cluster": -2.0, "HSE06-D3(BJ)": -1.85, "rev-vdW-DF2": -1.86, "RPBE": -2.41, "ωB97M-V": -1.94}, {"member": "Si₀.₅Ge₀.₅(100)-(2×1), with one F on each dimer atom; site 1; (*Ge)GeF₃; bond to *Ge (a back bond)", "note": "Its own record lists a doubt. Earlier steps left its group in a pit, and the value includes the relief of any strain there.", "r²SCAN+rVV10": 0.44, "HSE06-D3(BJ)": 0.4, "rev-vdW-DF2": 0.44, "RPBE": -0.38, "ωB97M-V": 0.47}, {"member": "Si₀.₅Ge₀.₅(100)-(2×1), with one F on each dimer atom; site 2; (*Si)SiF₃; bond to *Si (a back bond)", "note": "Its own record lists a doubt. Earlier steps left its group in a pit, and the value includes the relief of any strain there.", "r²SCAN+rVV10": -1.34, "HSE06-D3(BJ)": -1.29, "rev-vdW-DF2": -1.33, "RPBE": -1.99, "ωB97M-V": -1.32}, {"member": "Si₀.₅Ge₀.₅(100)-(2×1), with one F on each dimer atom; site 3; (*Si)GeF₃; bond to *Si (a back bond)", "note": "Its own record lists a doubt. Earlier steps left its group in a pit, and the value includes the relief of any strain there.", "r²SCAN+rVV10": 0.05, "CCSD(T) on a cluster": -0.03, "HSE06-D3(BJ)": 0.02, "rev-vdW-DF2": 0.0, "RPBE": -0.8, "ωB97M-V": 0.06}, {"member": "Si₀.₅Ge₀.₅(100)-(2×1), with one F on each dimer atom; site 4; (*Ge)SiF₃; bond to *Ge (a back bond)", "note": "Its own record lists a doubt. Earlier steps left its group in a pit, and the value includes the relief of any strain there.", "r²SCAN+rVV10": -1.14, "HSE06-D3(BJ)": -1.08, "rev-vdW-DF2": -1.09, "RPBE": -1.69, "ωB97M-V on a cluster": -1.15}], "agreement": {"margin": 0.03, "all methods but CCSD(T) on a cluster and RPBE and ωB97M-V on a cluster": {"on_each_member's_sign": {"agree": 5, "disagree": 0, "too_close_to_tell": 1}, "on_each_pair's_order": {"agree": 15, "disagree": 0}}, "all methods": {"on_each_member's_sign": {"agree": 4, "disagree": 2}, "on_each_pair's_order": {"agree": 15, "disagree": 0}}, "HSE06-D3(BJ) against r²SCAN+rVV10": {"on_each_member's_sign": {"agree": 5, "disagree": 0, "too_close_to_tell": 1}, "on_each_pair's_order": {"agree": 15, "disagree": 0}, "mean_difference": 0.0283, "mean_absolute_difference_as_percent_of_the_mean_size": 4.9, "mean_absolute_difference_in_changes_between_members_as_percent_of_their_mean_size": 5.0}, "rev-vdW-DF2 against r²SCAN+rVV10": {"on_each_member's_sign": {"agree": 5, "disagree": 0, "too_close_to_tell": 1}, "on_each_pair's_order": {"agree": 15, "disagree": 0}, "mean_difference": 0.015, "mean_absolute_difference_as_percent_of_the_mean_size": 3.0, "mean_absolute_difference_in_changes_between_members_as_percent_of_their_mean_size": 4.0}, "ωB97M-V against r²SCAN+rVV10": {"on_each_member's_sign": {"agree": 5, "disagree": 0}, "on_each_pair's_order": {"agree": 10, "disagree": 0}, "mean_difference": 0.01, "mean_absolute_difference_as_percent_of_the_mean_size": 2.1, "mean_absolute_difference_in_changes_between_members_as_percent_of_their_mean_size": 2.1}, "RPBE against r²SCAN+rVV10": {"on_each_member's_sign": {"agree": 4, "disagree": 2}, "on_each_pair's_order": {"agree": 15, "disagree": 0}, "mean_difference": -0.665, "mean_absolute_difference_as_percent_of_the_mean_size": 62.5, "mean_absolute_difference_in_changes_between_members_as_percent_of_their_mean_size": 15.6}, "CCSD(T) on a cluster against r²SCAN+rVV10": {"on_each_member's_sign": {"agree": 2, "disagree": 0, "too_close_to_tell": 1}, "on_each_pair's_order": {"agree": 3, "disagree": 0}, "mean_difference": -0.09, "mean_absolute_difference_as_percent_of_the_mean_size": 7.8, "mean_absolute_difference_in_changes_between_members_as_percent_of_their_mean_size": 1.0}}}]}